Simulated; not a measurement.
{"formula": "Tl2PuTeSe4", "space_group": "P2/m", "property": "magnetic ground state among collinear orders", "method": {"name": "r²SCAN+rVV10", "program": "dft", "known_error": "On compounds of Ce, Yb and the actinides in our tests, it told rightly whether a magnet has a net moment or is an antiferromagnet in 29 of 41, and gave moments to 30 of 43 that have no magnetic order."}, "notes": ["The moments are spins alone, and a site's is that within a sphere whose radius is about 0.4 of its atom's shortest bond.", "A label such as Se1 counts that element's sites, in the structure's order.", "The values with spin–orbit coupling rest on a further run, with no atom moved and the spins started along c. All the others leave it out. A small change in an actinide's spin doesn't show that the coupling matters little.", "The polarisation is averaged over about 0.1 eV.", "A partly filled 5f shell has several states in r²SCAN, and a calculation can end in one that is up to 0.1 eV per atom above the lowest, with another gap and another ranking of the magnetic orders.", "The moments on plutonium are the spins alone, without the orbital moment, which opposes the spin and is usually as large or larger. The real moments on plutonium, and their order, may be quite different, or they may vanish. With five 5f electrons plutonium's real moment is about 1 μB at most, and with six it is zero, so a larger spin here doesn't mean a larger real moment.", "r²SCAN+rVV10 can give a metal moments that are too large, or that the real one lacks, and can choose the wrong order."], "caution": "Some of these results are doubtful; see the notes after them.", "structure": {"cell": {"a": 7.841, "b": 4.071, "c": 8.554, "beta": 114.69}, "sites": [["Tl", "1a", 0, 0, 0], ["Tl", "1h", 0.5, 0.5, 0.5], ["Pu", "1c", 0, 0, 0.5], ["Te", "1e", 0.5, 0.5, 0], ["Se", "2m", 0.3955, 0, 0.7459], ["Se", "2n", 0.0645, 0.5, 0.3079]], "relaxed_in": "r²SCAN+rVV10", "starting_structure": "a calculated one from the Alexandria database"}, "values": {"magnetic_order": "ferromagnetic", "kind_of_order_is_decided_in_this_method": false, "net_moment_μB_per_formula_unit": 4.21, "magnetisation_T": 0.2, "site_moments_μB": {"Pu": 4.35, "Se1": -0.04, "Se2": -0.14}, "spin_polarisation_at_fermi_level_percent": 48, "with_spin_orbit": {"sizes_of_spin_moments_μB": {"Pu": 4.11}, "net_spin_moment_μB_per_formula_unit": 4.05}, "without_it_on_the_same_k_points": {"sizes_of_spin_moments_μB": {"Pu": 4.35}, "net_spin_moment_μB_per_formula_unit": 4.22}, "list_of_orders": [{"order": "spins opposed in none of the Pu–Pu pairs at 4.07 Å, none at 7.84 Å and all at 8.56 Å", "energy_meV_per_magnetic_atom": -68}, {"order": "spins opposed in none of the Pu–Pu pairs at 4.07 Å, all at 7.84 Å and none at 8.56 Å", "energy_meV_per_magnetic_atom": -42}, {"order": "parallel spins", "energy_meV_per_magnetic_atom": 0}, {"order": "spins opposed in all of the Pu–Pu pairs at 4.07 Å, none at 7.84 Å and all at 8.56 Å", "energy_meV_per_magnetic_atom": 9.3}]}, "ground_state": {"method": "r²SCAN+rVV10", "program": "dft", "energy_above_hull_meV_per_atom": 98}, "notes_on_the_results": {"notes": ["By their coarse meshes of k-points, the list's energies can be several meV off.", "The magnetic order is undecided, since the lowest states are too close to rank with confidence. One of them has opposed spins and no net moment, and the values are for another.", "This is the lowest state found from eight collinear starts. The list's distances and energies, per Pu, are from rougher runs with fewer k-points, on the structure relaxed from parallel spins. With the two compared states relaxed and with the full k-points, the best other state lies 2.0 meV per Pu higher. The list leaves out further states, from +26 up.", "The rougher runs and the final ones disagree by far more than their k-points explain, so they probably reached different fillings of the orbitals. So the differences from parallel spins in the list aren't couplings of the spins, and the order is in doubt.", "The majority spin has a gap of 0.10 eV, with the Fermi level within 0.05 eV of its upper edge. r²SCAN puts the filled 5f levels of plutonium too high and the empty ones too low, which can close a gap, and then makes its magnetic order and spin polarisation unreliable."]}}